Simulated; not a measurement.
{"property": "capture of carriers at a defect's level", "host": "monoclinic HfO₂", "formula": "HfO2", "space_group": "P2_1/c", "defect": "an interstitial O", "symbol": "O_i", "level": "(+2/+1)", "series": ["Capture at the levels of O_i in monoclinic HfO₂", "Capture at the (+2/+1) level of O_i in monoclinic HfO₂, alone and with a neighbouring defect", "Capture at the (+2/+1) level of interstitials in monoclinic HfO₂", "Capture at the (+2/+1) level of interstitial O, in several hosts"], "method": "Every value is calculated by DFT, and not measured, in our plane-wave PAW DFT code. Each is under its method's name: the screened hybrid HSE06; DD-r²SCAN, which is r²SCAN with a share of 1/ε∞ = 0.22 of unscreened exact exchange; the middle-range hybrid HISS; or plain r²SCAN, whose gap is too narrow. The cell has 144 sites, on r²SCAN's lattice, with one mean-value k-point and smooth cutoffs centred on 510 eV (HSE06 and HISS) and 540 eV (DD-r²SCAN and r²SCAN). Each charge's start came from a search of many sites, shapes and spins in r²SCAN and HSE06, on an earlier build. HSE06 relaxed those starts. To find two states that a downhill path joins, one charge's structure is then given the other charge and relaxed. Each method relaxed both states at those spins, and followed each along the line through the minima, with closed shells kept unpolarised. Lower electronic states were searched for at both minima's structures, and not at the other points. The points take a looser SCF tolerance than the default, which moved a test's energy by under 0.2 meV. Where the carrier leaves its orbital on the defect, the difference of the two curves is extended as a straight line. Levels have Kumagai and Oba's correction (Phys. Rev. B 89, 195205), and count from that method's own band edges. The ions beyond the cell are added, as a second vibration that a point charge displaces, to the relaxation energies, Huang–Rhys factors, light, barriers and cross-sections. Cross-sections follow Alkauskas, Yan and Van de Walle (Phys. Rev. B 90, 075202), on each method's anharmonic curves. All take HSE06's electron–phonon coupling with the bands within 26 meV of the edge, uncorrected for the cell's charge, and a point charge's Sommerfeld factor at HSE06's harmonic mean mass. That analysis is by our own code. There is no spin–orbit coupling, dispersion term, vibrational entropy or narrowing of the gap by vibrations.", "lab_check": {"result": "This kind missed most of the marks that were set before it was compared with measurements. Only its levels passed. The figures are HSE06's, mostly for Si, Ge and GaN, and no gate oxide or silicon nitride was checked.", "levels": "Passed in HSE06 and DD-r²SCAN, and missed in the other two. 55 of 57 were found, and missed by 0.13 eV on average (10% of the gap), and by up to 0.67. DD-r²SCAN's missed by 0.13, HISS's by 0.18 and r²SCAN's by 0.28. Differences within a host missed by 0.14 eV, which is 90% of their mean size, though those over 0.2 eV had the right sign in 93% of pairs. The only three in oxides (Ga₂O₃ and ZnO) were all about 0.4 eV too shallow (34 to 71% of their depth). HSE06's gaps of GaN and AlN are 8% too narrow, and the other hybrids' 5 to 16% too wide. Oxides' gaps may be further off.", "relaxation_energies": "Missed. 20 were too large by 0.17 eV on average (53% of the measured mean), as an offset and not a factor, and the other hybrids' were larger still. In GaN about 0.07 eV of that comes from how the measured ones are defined. Changes within a host were good to 28%, and those over 0.1 eV had the right sign in 96% of pairs. Ten phonon energies were 37% too low, largely as they leave out the ions beyond the cell.", "light": "Missed. All 16 energies were too low, by 0.45 eV on average (17%; DD-r²SCAN's missed by 12% and HISS's by 11%) and by up to 1.3 in ZnO, though changes over 0.2 eV within a host all had the right sign. Ten widths in GaN were within 11% on average, but their order was unreliable.", "cross_sections": "Missed badly. 30 of 44 got a value. The 16 that release under three times their relaxation energy were off by a median factor of 10, and by up to 10⁵. The other 14 were off by a median factor of about 6,000, and by up to 10¹⁰ or more, nearly all too low, as were all 7 at attractive centres.", "barriers": "Missed. The cross-sections' own had a value for only 11, which missed by 0.02 eV on average, or as much as their size. Of the 16 classical barriers on the curves, 8 were under 0.1 eV, and the rest were 0.12 to 2.3 eV. So a high barrier or a small cross-section here doesn't show that the real capture is slow."}, "known_error": "A random sample, of 69 levels of 25 defects, was repeated in HSE06 in a cell about twice as large, at one k-point. In gaps over 2 eV the levels moved by 0.3% of the gap on average, the relaxation energies by 1.5% of their mean and the barriers by 5% of theirs. In narrower gaps those were 1.3%, 7% and 27%, the last mostly in a few cases. Cross-sections typically moved under twofold, but at worst by over 10⁵ (in Ge). By the later, fuller set of those repeats, about one in nine distances between the minima, and one in seven Huang–Rhys factors, moved by 10% or more. Searching 26 crossings in all coordinates changed their barriers by about 20% of their mean, and lowered 5 by over 0.1 eV. In a small cell, VASP's HSE06 repeated 172 sums of the two relaxation energies to 0.3% of their mean in the wider gaps, and to 0.5% in the narrower. In one more it ended in another electronic state, and was 55% higher. A barrier that rests on an extended curve is rough. Searching 61 defects again, with three times the random moves, found a lower state at 7 of their 183 stable charges (4%).", "definitions": "Q is the mass-weighted distance along the straight line from the higher charge's minimum (x = 0) to the lower's (x = 1). A charge's relaxation energy is its energy at the other's structure above its own minimum. Its phonon energy is from the cell's curvature along Q about that minimum, and its Huang–Rhys factor counts the phonons in its relaxation. A barrier on the curves is the least classical energy at which the two states meet, with the carrier at its band's edge. Tunnelling or a crossing off the line can make a real activation energy far lower, and a repulsive centre's field adds to it. Marcus's is (released − λ)²/4λ, for the mean relaxation energy λ, where the two are within twofold. A capture is inverted if it releases more than the final charge's relaxation energy. Light's energies are vertical ones, between the level and that band's edge. They're given where they lie in the gap and both charges keep the carrier on the defect, and don't show that it glows. A width is at half height, for a Gaussian. It takes one vibration along the line for all those in the cell, and so is narrower than they would give wherever soft and stiff ones both take part. A cross-section is for direct capture by many phonons alone, into one final structure, and is the coefficient over √(3kT/m), with the density-of-states mass. It leaves out capture through excited or hydrogen-like states, other vibrations, Auger capture and light, so a real one can be far larger. The carrier is taken to be in its band, though many oxides trap holes by themselves. A host's atom between the sites, with an empty site beside it, has sometimes just swung aside by about 1 Å, with its bonds whole. A small v is a vacancy.", "notes_with_values_in_HSE06_unless_they_name_another_method": ["In this host HSE06 traps a hole with no defect, about 0.11 eV from its band's edge. So a defect binds one only by as much as its level is deeper than that.", "Some of these results are doubtful; see the notes after them."], "band_gap_eV": {"HSE06": 5.72, "DD-r²SCAN": 6.58, "HISS": 6.58, "r²SCAN": 4.59}, "level_above_valence_band_eV": {"HSE06": 0.91, "DD-r²SCAN": 1.19, "HISS": 1.44, "r²SCAN": -0.02}, "distance_between_the_minima_u½Å": {"HSE06": 4.87, "DD-r²SCAN": 4.89, "HISS": 5.13, "r²SCAN": 4.58}, "longest_move_of_an_atom_Å": {"HSE06": 0.52, "DD-r²SCAN": 0.51, "HISS": 0.55, "r²SCAN": 0.49}, "part_of_each_relaxation_energy_from_ions_beyond_the_cell_eV": 0.28, "states": [{"charge": 2, "net_spin_μB": 0, "structure_in_HSE06": "One O lies between the sites, with 2 O at 1.42 to 1.44 Å and 2 Hf at 2.29 to 2.61 Å.", "relaxation_is_a_rough_one_from_an_extended_curve_in": "r²SCAN", "relaxation_energy_eV": {"HSE06": 1.64, "DD-r²SCAN": 1.74, "HISS": 2.26, "r²SCAN": 0.8}, "phonon_energy_meV": {"HSE06": 50, "DD-r²SCAN": 51, "HISS": 57, "r²SCAN": 38}, "Huang_Rhys_factor": {"HSE06": 30.0, "DD-r²SCAN": 32.0, "HISS": 38.0, "r²SCAN": 17.0}}, {"charge": 1, "net_spin_μB": 1, "structure_in_HSE06": "One O lies between the sites, with 1 O at 1.36 Å and 3 Hf at 2.17 to 2.77 Å.", "relaxation_energy_eV": {"HSE06": 4.0, "DD-r²SCAN": 4.11, "HISS": 4.55, "r²SCAN": 3.36}, "phonon_energy_meV": {"HSE06": 27, "DD-r²SCAN": 27, "HISS": 28, "r²SCAN": 27}, "Huang_Rhys_factor": {"HSE06": 140.0, "DD-r²SCAN": 140.0, "HISS": 160.0, "r²SCAN": 120.0}}], "electron_capture": {"reaction": "O_i(+2) + e⁻ → O_i(+1)", "centre": "attractive", "energy_released_eV": {"HSE06": 4.81, "DD-r²SCAN": 5.39, "HISS": 5.14, "r²SCAN": 4.6}, "barrier_rests_on_an_extended_curve_in": "HSE06, HISS and r²SCAN", "barrier_on_the_curves_eV": {"HSE06": "0.1 to 0.5, by where the extension begins", "DD-r²SCAN": "not found, as the level stops moving", "HISS": "0.0 to 0.5, by where the extension begins"}, "emitted_light_eV": {"HSE06": 0.82, "DD-r²SCAN": 1.28, "HISS": 0.59, "r²SCAN": 1.25}, "its_width_at_0_K_eV": {"DD-r²SCAN": 0.81, "r²SCAN": 0.84}, "doubts_on_the_cross_section": "In r²SCAN the curves cross close to the minimum at which the coupling was taken, where a coupling that is linear in the move vanishes, so the cross-section may be off tenfold or more, mostly by being too small. The coupling was taken at a minimum beyond the stretch over which the curves follow one orbital, so it may be another orbital's. An attractive centre often captures much faster through its hydrogen-like states.", "direct_multiphonon_cross_section_at_300_K_cm²": {"r²SCAN": 4.7e-15}, "in_HSE06": {"coupling_eV_per_u½Å": 0.15, "coupling_taken_at": "O_i(+2)", "Sommerfeld_factor_at_300_K": 21.0}}, "hole_capture": {"reaction": "O_i(+1) + h⁺ → O_i(+2)", "centre": "repulsive", "energy_released_eV": {"HSE06": 0.91, "DD-r²SCAN": 1.19, "HISS": 1.44, "r²SCAN": -0.02}, "absorbed_light_that_frees_the_carrier_eV": {"HSE06": 4.9, "DD-r²SCAN": 5.3, "HISS": 5.99, "r²SCAN": 3.34}, "doubts_on_the_cross_section": "The coupling was taken at a minimum beyond the stretch over which the curves follow one orbital, so it may be another orbital's.", "direct_multiphonon_cross_section_at_300_K_cm²": {"HSE06": 3.7e-20, "DD-r²SCAN": 1.2e-18, "HISS": 4.6e-20, "r²SCAN": 4.4e-23}, "its_range_among_the_hybrids_in_decades": 1.5, "in_HSE06": {"coupling_eV_per_u½Å": 0.022, "coupling_taken_at": "O_i(+2)", "Sommerfeld_factor_at_300_K": 0.0014, "coefficient_at_300_K_cm³_per_s": 2.5e-13, "cross_section_cm²": {"150 K": 6.8e-23, "450 K": 6.1e-19}, "its_activation_energy_near_300_K_eV": 0.2}}, "agreement_between_methods": {"the_level_lies": {"in the gap's lower half": "HSE06, DD-r²SCAN and HISS", "outside the gap": "r²SCAN"}, "the_electron's_capture_is": {"inverted": "HSE06, DD-r²SCAN, HISS and r²SCAN"}, "the_hole's_capture_is": {"not inverted": "HSE06, DD-r²SCAN, HISS and r²SCAN"}, "range_of_λ_among_the_hybrids_as_percent_of_its_mean": 19}, "atoms_in_HSE06": {"orbital_that_takes_the_carrier": "By Löwdin's projections at x = 0.4 and one k-point, which can make like atoms differ, it has 39% on O1 (mostly p), 36% on O3 (mostly p) and 8% on O2 (mostly p), and 1% on the half of the atoms that is furthest from the defect.", "bonds_and_near_distances_that_change_most_Å_from_+2_to_+1": ["O3–O1 1.437 → 2.204", "Hf4–O1 3.039 → 2.770", "Hf3–O3 2.291 → 2.063", "Hf5–O3 2.340 → 2.130", "Hf3–O7 2.084 → 2.216", "Hf1–O1 2.287 → 2.168"], "columns": "atom | place at x = 0, in Å from the defect's middle | move to x = 1, in Å | moments at x = 0 and 1, in μB | Bader charges likewise", "nearest_atoms": ["O1 | 0.00 0.00 0.00 | 0.11 -0.24 0.14 | 0.00 0.52 | -0.14 -0.32", "O2 | 0.34 -1.32 -0.41 | 0.04 -0.15 0.04 | 0.00 0.16 | -0.69 -0.65", "O3 | -0.04 0.87 -1.15 | 0.11 0.37 -0.34 | 0.00 0.18 | -0.72 -1.25", "Hf1 | 1.98 0.03 -1.14 | -0.17 0.09 0.00 | 0.00 0.00 | 2.75 2.76", "O4 | 0.06 -0.74 2.30 | -0.03 -0.07 0.07 | 0.00 0.09 | -1.34 -1.30", "O5 | -0.51 1.99 1.31 | 0.06 -0.07 -0.04 | 0.00 0.00 | -1.34 -1.35", "Hf2 | -1.64 0.40 2.00 | 0.02 -0.02 -0.02 | 0.00 0.00 | 2.79 2.79", "O6 | -2.33 -1.10 0.58 | -0.01 -0.02 0.01 | 0.00 0.00 | -1.40 -1.40", "Hf3 | -1.29 2.69 -0.56 | 0.08 -0.09 -0.06 | 0.00 0.00 | 2.77 2.78", "Hf4 | 1.27 -2.23 1.62 | 0.01 -0.03 0.02 | 0.00 0.00 | 2.77 2.77", "Hf5 | -0.80 0.34 -3.29 | 0.03 0.09 0.03 | 0.00 0.00 | 2.77 2.77", "O7 | -2.30 4.12 0.58 | 0.00 0.00 0.00 | 0.00 0.00 | -1.39 -1.41"]}, "curves_in_HSE06": {"columns": "x | Q in u½Å | the cell's energy in eV above its own minimum, of O_i(+2) | of O_i(+1). Brackets mark a point that the curve leaves out, as one charge's electrons are changing their state there or before it, and a dash one that wasn't obtained.", "points": ["-0.44 | -2.13 | 2.669 | –", "-0.35 | -1.70 | 1.451 | –", "-0.25 | -1.22 | 0.622 | –", "-0.19 | -0.93 | 0.330 | (4.633)", "0.00 | 0.00 | 0.000 | (3.715)", "0.20 | 0.97 | 0.184 | 2.154", "0.40 | 1.95 | 0.519 | 1.013", "0.60 | 2.92 | 0.834 | 0.383", "0.80 | 3.89 | 1.104 | 0.085", "1.00 | 4.87 | 1.353 | 0.000", "1.25 | 6.09 | (1.688) | 0.119", "1.57 | 7.62 | (2.248) | 0.597", "1.87 | 9.09 | (3.037) | 1.400", "2.18 | 10.63 | – | 2.601"]}, "host_crystal": {"primitive_cell_Å": ["5.1136 0.0000 -0.0068", "0.0000 5.1816 0.0000", "-0.8647 0.0000 5.2237"], "supercell_matrix": [[-1, 2, -1], [1, 2, 1], [2, -1, -1]], "nearest_image_Å": 12.4, "means_over_directions_in_r²SCAN": {"optical_permittivity": 4.55, "static_permittivity": 17.6, "mean_longitudinal_optical_phonon_meV": 83}, "masses_of_one_band_and_valley_in_HSE06": {"electron": {"density_of_states": 1.6, "harmonic_mean": 1.3}, "hole": {"density_of_states": 3.1, "harmonic_mean": 2.7}}}, "notes_on_the_results": {"notes_with_values_in_HSE06_unless_they_name_another_method": ["At the other charge's structure O_i(+2) has a lower electronic state than the one whose values are given: by 0.22 eV in HSE06 (net spin 2 μB), 0.30 eV in DD-r²SCAN (net spin 2 μB) and 0.34 eV in HISS (net spin 0 μB).", "In HSE06 and HISS the carrier changes its orbital on the defect between the minima. The curves keep to one orbital, so barriers beyond that change are less sure.", "In DD-r²SCAN the level stops moving along the line before it reaches the conduction band. An excited state, which an extended curve may follow, or other motions could still take it there, so this doesn't show that electrons are captured slowly.", "In r²SCAN the level lies outside the gap, so one of the two charges would give up its carrier to a band."]}, "run_times": ["HSE06 relaxation and search for lower electronic states in our DFT code, 3 runs (145 atoms): 30 to 47 s each on one H200.", "HSE06 in our DFT code: both charges' relaxations, the points of both curves, and the searches for lower electronic states (145 atoms): 263 s on one H200.", "HSE06 relaxation of the perfect supercell, and band edges in the primitive cell, in our DFT code (144 atoms): 19 s on one H200.", "HSE06 electron–phonon couplings with the band edges in our DFT code (145 atoms): 65 s on one H200.", "DD-r²SCAN in our DFT code: both charges' relaxations, the points of both curves, and the searches for lower electronic states (145 atoms): 353 s on one H200.", "DD-r²SCAN relaxation of the perfect supercell, and band edges in the primitive cell, in our DFT code (144 atoms): 17 s on one H200.", "HISS in our DFT code: both charges' relaxations, the points of both curves, and the searches for lower electronic states (145 atoms): 341 s on one H200.", "HISS relaxation of the perfect supercell, and band edges in the primitive cell, in our DFT code (144 atoms): 49 s on one H200.", "r²SCAN in our DFT code: both charges' relaxations, the points of both curves, and the searches for lower electronic states (145 atoms): 871 s on 32 vCPUs (AMD EPYC).", "r²SCAN relaxation of the perfect supercell, and band edges in the primitive cell, in our DFT code (144 atoms): 20 s on 32 vCPUs (AMD EPYC)."]}